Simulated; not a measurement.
{"film": "hydrogenated amorphous silicon carbide (SiC:H) with 42% H", "gas": "H₂S", "bond": "Si–CH₃", "reaction": "Si–CH₃ + H₂S → Si–SH + CH₄", "method": "Plane-wave PAW DFT in VASP 6.6.1, at Γ, in fixed periodic cells with one molecule and no spin. The learned potential PET-MAD, with D3(BJ), proposed paths from each bond's roomiest sides, chose the bonds that DFT repeats, and chose the optimiser's steps. r²SCAN+rVV10 converged every minimum and saddle on its own forces at 400 eV, and relaxed down both sides of each saddle. Vibrations, and the energies that an outcome or a doubt quotes, are also at those settings. The other energies are single points at those structures, at 600 eV and with harder PAW datasets for most non-metals, in r²SCAN+rVV10, r²SCAN, rev-vdW-DF2 and PBE0-D3(BJ), of which the last three may prefer other structures. The top and the products were also tried as a triplet and with opposed spins, in r²SCAN+rVV10.", "cells": "The film is modelled by 5 periodic cells, with no surface, which were chosen from 12 for a low energy and a wide gap. Each was built from chosen groups, with no dangling bond, by Wooten, Winer and Weaire's bond switching on our own rough springs, at a chosen 1.95 g/cm³, so its chemistry is assumed, and a deposited film has more defects. The learned potential PET-MAD-S 1.6 then relaxed each, with or without a brief anneal, and kept whichever of 70 or more local disturbances lowered it, and r²SCAN+rVV10 relaxed it to zero stress. This record uses 5 of them, with their atoms relaxed again in VASP.", "atoms_in_a_cell": {"Si": 40, "C": 44, "H": 60}, "check_against_measurements": "These reactions missed our check against the literature, which is thin, and covers only H₂O and H₂ at Si–O, Ge–O, Si–Si and Si–N. With zero-point energies, r²SCAN+rVV10's lowest energies of reaction were 0.5 to 1.6 eV under four measured enthalpies, in silica, a sodium silicate and amorphous silicon, with one sign right. That mean error of 1.1 eV, or 530% of their size, misses both our first mark of 35% and the looser 0.3 eV that replaced it. Looking afterwards, we found each measured value between our lowest and typical ones, so these quickly made cells' most strained bonds are probably weaker than those that such measurements see. Only two of three measured orders were right, as H₂ came out harder to free from silicon than from its nitride. Two barriers met their mark of 25% on average, which says little: H₂'s release from silicon was 36% too high, and SiO₂'s typical barrier for H₂O matched a value that a model only extrapolates from the growth of cracks.", "known_errors": "In 14 such reactions of small molecules, all four functionals put the top too low against CCSD(T), by 0.16 to 0.23 eV on average (12 to 18%). So their agreement doesn't bound the error, and a rate may be 10³ to 10⁴ times too high at 25 °C, though tunnelling would raise the true one. Their energies of reaction were 0.03 to 0.05 eV off (4 to 8%). At 26 bonds in films, none of them a sulphide or selenide, our second DFT code agreed in r²SCAN+rVV10 to about 0.01 eV (1 to 2%). So did a 2×2×2 mesh, but for In₂O₃ and silicon's Si–Si, where it was 0.05 to 0.08 eV higher (3 to 13%). The search can miss the molecule's lowest pose near a bond, which leaves a barrier too low. The rest is by the learned potential. In a cell twice as wide, tops moved by 0.05 eV on average (3%) and products by 0.08 eV (13%), mostly down. The choice of random bonds leaves a typical value unsure by about 0.2 eV (11% of a top, and 27% of an energy of reaction), and a lowest value depends on these cells' few most strained bonds. In eight cases of silicon's compounds with no metal, a search with twice the effort moved no lowest or median top or energy of reaction by over 0.07 eV (7% of their mean size).", "definitions": "The molecule H–Y splits across one of the film's bonds M–X, to give M–Y and X–H. Here M is Si, X is C, and Y is the molecule's S. Energies over the free gas include the strain of making room in a cell of fixed volume, which a surface would spare, and which can outweigh the bonds' own energies in a dense film or for a large molecule. The molecule reacts alone, inside the film. A second molecule, a surface, a charge or a radical can lower the barrier greatly. Other reactions, as where H goes to an atom that isn't bonded to M, weren't searched, and may be easier or end lower. These products too may lie lower once they have moved further apart. The top is the path's highest saddle, and the barrier counts from the lowest minimum found before it, which is usually the intact molecule near the bond or bound to M. Its way through the film to that minimum isn't included, and may be the slower step. The potential also proposed other forms of the molecule and of the products near the path's two ends, and the ways between those and the path weren't followed. The energy of reaction is that of the products' lowest form found, with the molecule that leaves taken to the gas. Where the film relaxed lower once the gas was taken away, energies count from that. Rates are for one bond, by harmonic transition-state theory, with no tunnelling or back reaction. Only the molecule, M, X and X's own H vibrate, none more softly than 60 cm⁻¹. A prefactor goes with the barrier as given, and so holds the zero-point term. The rate at 1 bar is the rate once there times the chance that a molecule is there, in equilibrium with an ideal gas, and free energies have each gas at 1 bar. The film needn't last at these temperatures.", "search": "The cells have 10 such bonds. The potential searched 10 at random. At the random ones it found a saddle at 10. Those counts aren't DFT's.", "summary_eV": {"the lowest top over the free gas": {"r²SCAN+rVV10": 1.86, "r²SCAN": 2.23, "rev-vdW-DF2": 1.78, "PBE0-D3(BJ)": 1.83}, "the barrier at the bond with the lowest top": {"r²SCAN+rVV10": 1.92, "r²SCAN": 1.94, "rev-vdW-DF2": 1.78, "PBE0-D3(BJ)": 1.98}, "the lowest energy of reaction": {"r²SCAN+rVV10": -0.96, "r²SCAN": -0.92, "rev-vdW-DF2": -0.94, "PBE0-D3(BJ)": -1.01}, "a typical top over the free gas": {"r²SCAN+rVV10": 2.4, "r²SCAN": 2.78, "rev-vdW-DF2": 2.29, "PBE0-D3(BJ)": 2.32, "note": "It's over 3 bonds."}, "a typical barrier": {"r²SCAN+rVV10": 1.97, "r²SCAN": 1.99, "rev-vdW-DF2": 1.81, "PBE0-D3(BJ)": 2.07, "note": "It's over 3 bonds."}, "a typical energy of reaction": {"r²SCAN+rVV10": -0.87, "r²SCAN": -0.82, "rev-vdW-DF2": -0.86, "PBE0-D3(BJ)": -0.92, "note": "It's over 3 bonds."}}, "methods_agree_on": {"the sign of the lowest energy of reaction": true, "the sign of a typical energy of reaction": true, "the order of the bonds' tops": false, "the order of their energies of reaction": true}, "bonds": [{"cell": 1, "atoms_M_and_X": [11, 83], "chosen_for": "a low top", "outcome": "The path has one saddle. The barrier counts from another minimum of the molecule's, which lies 0.05 eV under the path's start. That minimum was found close by in another search, which may not be among these runs.", "over_the_free_gas_and_the_bare_film_eV": {"before the top": {"r²SCAN+rVV10": 0.03, "r²SCAN": 0.42, "rev-vdW-DF2": 0.06, "PBE0-D3(BJ)": -0.16}, "top": {"r²SCAN+rVV10": 1.91, "r²SCAN": 2.31, "rev-vdW-DF2": 1.85, "PBE0-D3(BJ)": 1.78}, "products": {"r²SCAN+rVV10": -0.73, "r²SCAN": -0.68, "rev-vdW-DF2": -0.71, "PBE0-D3(BJ)": -0.79}}, "barrier_eV": {"r²SCAN+rVV10": 1.88, "r²SCAN": 1.88, "rev-vdW-DF2": 1.79, "PBE0-D3(BJ)": 1.93}, "r²SCAN+rVV10": {"zero-point_energies_to_add_eV": {"before the top": 0.09, "top": 0.05, "products": 0.07}, "top's_imaginary_wavenumber_with_the_rest_of_the_film_held_per_cm": 217, "bare_film": {"M's_neighbours_Å": "C 1.85, C 1.86, C 1.89, C 1.90", "X's_neighbours_Å": "H 1.09, H 1.09, H 1.10, Si 1.85", "angles_at_X_from_M_degrees": [105, 111, 116], "distances_Å": {"M–X": 1.85}, "Bader_charges": {"M": 2.78, "X": -0.76}, "gap_at_Γ_eV": {"r²SCAN+rVV10": 3.16, "PBE0-D3(BJ)": 4.57}}, "before the top": {"distances_Å": {"M–X": 1.86, "M–Y": 3.53, "Y–H": 1.35, "X–H": 3.04}, "Bader_charges": {"M": 2.77, "X": -0.79, "Y": 0.01, "H": -0.02}, "Y's_neighbours_Å": "H 1.35, H 1.35", "gap_at_Γ_eV": {"r²SCAN+rVV10": 3.18, "PBE0-D3(BJ)": 4.58}}, "top": {"distances_Å": {"M–X": 2.2, "M–Y": 2.99, "Y–H": 2.15, "X–H": 1.2}, "Bader_charges": {"M": 2.7, "X": -0.42, "Y": -0.49, "H": 0.06}, "gap_at_Γ_eV": {"r²SCAN+rVV10": 3.1, "PBE0-D3(BJ)": 4.5}}, "products": {"distances_Å": {"M–Y": 2.13}, "Bader_charges": {"M": 2.73, "Y": -0.65}, "Y's_neighbours_Å": "H 1.35, Si 2.13", "gap_at_Γ_eV": {"r²SCAN+rVV10": 3.14, "PBE0-D3(BJ)": 4.55}}, "atoms_about_M_at_the_top_Å": "Si(M) 0.00 0.00 0.00; H(H) 0.30 -0.82 -1.59; C 0.68 1.63 -0.52; C -1.73 -0.32 0.53; C 0.62 -0.75 1.63; C(X) 1.27 -1.37 -1.16; H 2.06 -0.85 -0.61; H 0.05 2.07 -1.29; H 1.68 1.51 -0.96; Si -1.05 -1.72 1.61; H 1.59 -1.26 1.65; H 1.08 -2.36 -0.76; Si -2.07 1.33 1.51; H -1.86 2.12 -0.75; S(Y) -1.29 0.13 -2.70; H 1.64 -1.45 -2.19; H -1.82 -1.90 -1.99; H -0.57 1.20 -3.04; H -0.07 -2.52 -3.05; H 0.63 0.35 -4.58; H 2.31 -2.07 -3.46; H -1.56 1.46 -5.04; H -2.31 -1.54 -4.87", "rates": {"25 °C": {"log10_prefactor_per_s": 13.3, "log10_rate_once_there_per_s": -18.4, "log10_rate_at_1_bar_per_s": -28.3, "its_range_over_the_methods": [-35.0, -26.1], "free_energy_of_reaction_eV": -0.62}, "400 °C": {"log10_prefactor_per_s": 13.2, "log10_rate_once_there_per_s": -0.9, "log10_rate_at_1_bar_per_s": -9.7, "its_range_over_the_methods": [-12.7, -8.7], "free_energy_of_reaction_eV": -0.56}, "900 °C": {"log10_prefactor_per_s": 13.1, "log10_rate_once_there_per_s": 5.1, "log10_rate_at_1_bar_per_s": -3.2, "its_range_over_the_methods": [-4.9, -2.6], "free_energy_of_reaction_eV": -0.48}}}}, {"cell": 2, "atoms_M_and_X": [3, 84], "chosen_for": "being typical", "outcome": "The path has one saddle. The barrier counts from another minimum of the molecule's, which lies 0.02 eV under the path's start.", "over_the_free_gas_and_the_bare_film_eV": {"before the top": {"r²SCAN+rVV10": 0.45, "r²SCAN": 0.83, "rev-vdW-DF2": 0.51, "PBE0-D3(BJ)": 0.27}, "top": {"r²SCAN+rVV10": 2.14, "r²SCAN": 2.53, "rev-vdW-DF2": 2.06, "PBE0-D3(BJ)": 2.03}, "products": {"r²SCAN+rVV10": -0.86, "r²SCAN": -0.81, "rev-vdW-DF2": -0.86, "PBE0-D3(BJ)": -0.92}}, "barrier_eV": {"r²SCAN+rVV10": 1.69, "r²SCAN": 1.7, "rev-vdW-DF2": 1.55, "PBE0-D3(BJ)": 1.75}, "r²SCAN+rVV10": {"zero-point_energies_to_add_eV": {"before the top": 0.11, "top": 0.09, "products": 0.06}, "top's_imaginary_wavenumber_with_the_rest_of_the_film_held_per_cm": 104, "bare_film": {"M's_neighbours_Å": "C 1.86, C 1.88, C 1.88, C 1.90", "X's_neighbours_Å": "H 1.09, H 1.10, H 1.10, Si 1.88", "angles_at_X_from_M_degrees": [106, 108, 120], "distances_Å": {"M–X": 1.88}, "Bader_charges": {"M": 2.78, "X": -0.73}, "gap_at_Γ_eV": {"r²SCAN+rVV10": 3.07, "PBE0-D3(BJ)": 4.47}}, "before the top": {"distances_Å": {"M–X": 1.89, "M–Y": 3.69, "Y–H": 1.34, "X–H": 3.0}, "Bader_charges": {"M": 2.78, "X": -0.72, "Y": 0.09, "H": -0.03}, "Y's_neighbours_Å": "H 1.34, H 1.34", "gap_at_Γ_eV": {"r²SCAN+rVV10": 3.06, "PBE0-D3(BJ)": 4.46}}, "top": {"distances_Å": {"M–X": 2.59, "M–Y": 3.64, "Y–H": 2.33, "X–H": 1.14}, "Bader_charges": {"M": 2.68, "X": -0.22, "Y": -0.54, "H": 0.0}, "gap_at_Γ_eV": {"r²SCAN+rVV10": 1.76, "PBE0-D3(BJ)": 3.19}}, "products": {"distances_Å": {"M–Y": 2.18}, "Bader_charges": {"M": 2.74, "Y": -0.63}, "Y's_neighbours_Å": "H 1.34, Si 2.18", "gap_at_Γ_eV": {"r²SCAN+rVV10": 3.02, "PBE0-D3(BJ)": 4.44}}, "atoms_about_M_at_the_top_Å": "Si(M) 0.00 0.00 0.00; C 1.08 -0.19 -1.44; C -1.72 -0.59 -0.01; C 0.30 1.59 0.84; H(H) 1.08 -1.09 1.34; H 1.37 1.72 1.04; H -0.20 1.67 1.81; H 1.71 -1.09 -1.45; H 0.49 -2.52 0.18; C(X) 1.24 -2.11 0.86; Si -0.25 2.91 -0.38; Si 0.01 -0.22 -2.96; H 2.21 -2.06 0.38; H -0.13 -0.66 3.21; H 3.23 0.66 0.39; H 1.29 -2.72 1.77; S(Y) 1.88 0.20 3.11; H 2.09 -1.03 3.61; H -0.32 -3.76 2.12; H 0.94 2.74 3.37; H 3.44 2.35 1.96; H 4.31 -0.85 2.57; H 3.14 -2.73 3.08; H 1.95 1.25 5.77; H 3.06 0.02 5.60", "rates": {"25 °C": {"log10_prefactor_per_s": 13.4, "log10_rate_once_there_per_s": -15.1, "log10_rate_at_1_bar_per_s": -32.9, "its_range_over_the_methods": [-39.4, -30.9], "free_energy_of_reaction_eV": -0.76}, "400 °C": {"log10_prefactor_per_s": 13.4, "log10_rate_once_there_per_s": 0.8, "log10_rate_at_1_bar_per_s": -11.8, "its_range_over_the_methods": [-14.7, -10.9], "free_energy_of_reaction_eV": -0.72}, "900 °C": {"log10_prefactor_per_s": 13.4, "log10_rate_once_there_per_s": 6.2, "log10_rate_at_1_bar_per_s": -4.4, "its_range_over_the_methods": [-6.1, -3.9], "free_energy_of_reaction_eV": -0.66}}}}, {"cell": 3, "atoms_M_and_X": [9, 83], "chosen_for": "a low top", "outcome": "The path has one saddle.", "over_the_free_gas_and_the_bare_film_eV": {"before the top": {"r²SCAN+rVV10": -0.06, "r²SCAN": 0.29, "rev-vdW-DF2": 0.0, "PBE0-D3(BJ)": -0.15}, "top": {"r²SCAN+rVV10": 1.86, "r²SCAN": 2.23, "rev-vdW-DF2": 1.78, "PBE0-D3(BJ)": 1.83}, "products": {"r²SCAN+rVV10": -0.82, "r²SCAN": -0.77, "rev-vdW-DF2": -0.8, "PBE0-D3(BJ)": -0.85}}, "barrier_eV": {"r²SCAN+rVV10": 1.92, "r²SCAN": 1.94, "rev-vdW-DF2": 1.78, "PBE0-D3(BJ)": 1.98}, "r²SCAN+rVV10": {"zero-point_energies_to_add_eV": {"before the top": 0.09, "top": 0.05, "products": 0.07}, "top's_imaginary_wavenumber_with_the_rest_of_the_film_held_per_cm": 200, "bare_film": {"M's_neighbours_Å": "H 1.50, C 1.87, C 1.91, C 1.91", "X's_neighbours_Å": "H 1.09, H 1.10, H 1.10, Si 1.87", "angles_at_X_from_M_degrees": [107, 112, 114], "distances_Å": {"M–X": 1.87}, "Bader_charges": {"M": 2.7, "X": -0.74}, "gap_at_Γ_eV": {"r²SCAN+rVV10": 2.92, "PBE0-D3(BJ)": 4.32}}, "before the top": {"distances_Å": {"M–X": 1.88, "M–Y": 3.26, "Y–H": 1.34, "X–H": 2.87}, "Bader_charges": {"M": 2.71, "X": -0.75, "Y": 0.05, "H": -0.03}, "Y's_neighbours_Å": "H 1.34, H 1.35", "gap_at_Γ_eV": {"r²SCAN+rVV10": 2.95, "PBE0-D3(BJ)": 4.35}}, "top": {"distances_Å": {"M–X": 2.48, "M–Y": 3.14, "Y–H": 2.31, "X–H": 1.14}, "Bader_charges": {"M": 2.58, "X": -0.22, "Y": -0.54, "H": 0.02}, "gap_at_Γ_eV": {"r²SCAN+rVV10": 2.17, "PBE0-D3(BJ)": 3.63}}, "products": {"distances_Å": {"M–Y": 2.17}, "Bader_charges": {"M": 2.64, "Y": -0.64}, "Y's_neighbours_Å": "H 1.35, Si 2.17", "gap_at_Γ_eV": {"r²SCAN+rVV10": 2.9, "PBE0-D3(BJ)": 4.3}}, "atoms_about_M_at_the_top_Å": "Si(M) 0.00 0.00 0.00; H 1.37 -0.51 0.14; C -1.15 -1.16 0.88; C -0.64 0.76 -1.58; H(H) 0.78 1.59 0.83; H -1.13 1.76 1.13; H 0.19 0.75 -2.30; H -0.87 1.82 -1.40; C(X) -0.11 2.07 1.36; H 0.45 -2.65 -0.63; Si -1.01 -2.52 -0.49; S(Y) 2.45 1.81 -0.74; H 0.06 2.00 2.44; H 0.02 3.08 0.98; H -0.23 0.31 3.65; H -2.33 1.43 2.67; H 2.69 2.75 0.19; H 4.65 1.41 0.52; H -2.07 3.75 2.79; H 3.16 2.94 -2.95; H 2.34 4.62 -1.00", "rates": {"25 °C": {"log10_prefactor_per_s": 13.8, "log10_rate_once_there_per_s": -18.6, "log10_rate_at_1_bar_per_s": -26.9, "its_range_over_the_methods": [-33.1, -25.6], "free_energy_of_reaction_eV": -0.7}, "400 °C": {"log10_prefactor_per_s": 13.8, "log10_rate_once_there_per_s": -0.6, "log10_rate_at_1_bar_per_s": -8.5, "its_range_over_the_methods": [-11.3, -8.0], "free_energy_of_reaction_eV": -0.64}, "900 °C": {"log10_prefactor_per_s": 13.8, "log10_rate_once_there_per_s": 5.6, "log10_rate_at_1_bar_per_s": -2.1, "its_range_over_the_methods": [-3.7, -1.8], "free_energy_of_reaction_eV": -0.55}}}}, {"cell": 3, "atoms_M_and_X": [36, 84], "chosen_for": "low products", "outcome": "The path has 2 saddles.", "over_the_free_gas_and_the_bare_film_eV": {"before the top": {"r²SCAN+rVV10": -0.05, "r²SCAN": 0.3, "rev-vdW-DF2": 0.01, "PBE0-D3(BJ)": -0.15}, "top": {"r²SCAN+rVV10": 1.97, "r²SCAN": 2.33, "rev-vdW-DF2": 1.91, "PBE0-D3(BJ)": 2.02}, "products": {"r²SCAN+rVV10": -0.96, "r²SCAN": -0.92, "rev-vdW-DF2": -0.94, "PBE0-D3(BJ)": -1.01}}, "barrier_eV": {"r²SCAN+rVV10": 2.02, "r²SCAN": 2.03, "rev-vdW-DF2": 1.89, "PBE0-D3(BJ)": 2.17}, "r²SCAN+rVV10": {"zero-point_energies_to_add_eV": {"before the top": 0.07, "top": -0.02, "products": 0.07}, "top's_imaginary_wavenumber_with_the_rest_of_the_film_held_per_cm": 724, "each_step's_start,_saddle_and_end_over_the_path's_start,_at_the_search's_settings,_eV": [[0.0, 2.02, 1.3], [1.3, 1.79, 0.22]], "bare_film": {"M's_neighbours_Å": "C 1.84, C 1.87, C 1.88, C 1.89", "X's_neighbours_Å": "H 1.09, H 1.10, H 1.10, Si 1.89", "angles_at_X_from_M_degrees": [104, 109, 122], "distances_Å": {"M–X": 1.89}, "Bader_charges": {"M": 2.79, "X": -0.72}, "gap_at_Γ_eV": {"r²SCAN+rVV10": 2.92, "PBE0-D3(BJ)": 4.32}}, "before the top": {"distances_Å": {"M–X": 1.9, "M–Y": 5.43, "Y–H": 1.34, "X–H": 3.2}, "Bader_charges": {"M": 2.78, "X": -0.72, "Y": 0.04, "H": -0.02}, "Y's_neighbours_Å": "H 1.34, H 1.34", "gap_at_Γ_eV": {"r²SCAN+rVV10": 2.94, "PBE0-D3(BJ)": 4.34}}, "top": {"distances_Å": {"M–X": 2.32, "M–Y": 4.99, "Y–H": 1.87, "X–H": 1.29}, "Bader_charges": {"M": 2.59, "X": -0.52, "Y": -0.43, "H": 0.24}, "gap_at_Γ_eV": {"r²SCAN+rVV10": 2.54, "PBE0-D3(BJ)": 3.91}}, "products": {"distances_Å": {"M–Y": 2.19}, "Bader_charges": {"M": 2.74, "Y": -0.64}, "Y's_neighbours_Å": "H 1.34, Si 2.19", "gap_at_Γ_eV": {"r²SCAN+rVV10": 2.93, "PBE0-D3(BJ)": 4.33}}, "atoms_about_M_at_the_top_Å": "Si(M) 0.00 0.00 0.00; C 1.05 -0.19 -1.47; C 1.01 -0.12 1.52; C -0.91 1.60 0.17; H -1.52 -0.61 -1.40; H -0.13 2.29 -0.21; H -0.46 -2.11 -0.83; C(X) -1.41 -1.59 -0.92; H 1.80 -0.95 -1.21; H -1.69 1.69 -0.58; H 0.53 -0.55 -2.36; Si -0.40 -0.18 2.87; H -2.22 -1.90 -0.27; H -1.84 -1.87 1.69; H(H) -1.63 -2.11 -2.09; H -3.68 -0.06 -0.70; H 0.36 -3.28 -2.90; H 0.78 -1.08 -4.30; H -2.01 -0.16 -4.49; S(Y) -1.63 -2.72 -3.86; H -4.05 -2.19 -2.70; H -2.83 -2.29 -4.26; H -3.14 -5.07 -3.27; H -1.27 -1.85 -6.49", "rates": {"25 °C": {"log10_prefactor_per_s": 13.5, "log10_rate_once_there_per_s": -20.6, "log10_rate_at_1_bar_per_s": -28.2, "its_range_over_the_methods": [-34.3, -27.1], "free_energy_of_reaction_eV": -0.84}, "400 °C": {"log10_prefactor_per_s": 12.8, "log10_rate_once_there_per_s": -2.3, "log10_rate_at_1_bar_per_s": -9.7, "its_range_over_the_methods": [-12.4, -9.2], "free_energy_of_reaction_eV": -0.79}, "900 °C": {"log10_prefactor_per_s": 12.6, "log10_rate_once_there_per_s": 3.9, "log10_rate_at_1_bar_per_s": -3.1, "its_range_over_the_methods": [-4.6, -2.8], "free_energy_of_reaction_eV": -0.7}}}}, {"cell": 4, "atoms_M_and_X": [10, 83], "chosen_for": "being typical", "outcome": "The path has one saddle.", "over_the_free_gas_and_the_bare_film_eV": {"before the top": {"r²SCAN+rVV10": 0.83, "r²SCAN": 1.19, "rev-vdW-DF2": 0.86, "PBE0-D3(BJ)": 0.62}, "top": {"r²SCAN+rVV10": 2.47, "r²SCAN": 2.85, "rev-vdW-DF2": 2.4, "PBE0-D3(BJ)": 2.3}, "products": {"r²SCAN+rVV10": -0.89, "r²SCAN": -0.84, "rev-vdW-DF2": -0.88, "PBE0-D3(BJ)": -0.95}}, "barrier_eV": {"r²SCAN+rVV10": 1.65, "r²SCAN": 1.66, "rev-vdW-DF2": 1.53, "PBE0-D3(BJ)": 1.68}, "r²SCAN+rVV10": {"zero-point_energies_to_add_eV": {"before the top": 0.1, "top": 0.08, "products": 0.07}, "top's_imaginary_wavenumber_with_the_rest_of_the_film_held_per_cm": 129, "bare_film": {"M's_neighbours_Å": "C 1.89, C 1.92, C 1.93, C 1.93", "X's_neighbours_Å": "H 1.09, H 1.10, H 1.10, Si 1.89", "angles_at_X_from_M_degrees": [111, 111, 112], "distances_Å": {"M–X": 1.89}, "Bader_charges": {"M": 2.72, "X": -0.7}, "gap_at_Γ_eV": {"r²SCAN+rVV10": 3.24, "PBE0-D3(BJ)": 4.67}}, "before the top": {"distances_Å": {"M–X": 1.88, "M–Y": 4.02, "Y–H": 1.34, "X–H": 2.79}, "Bader_charges": {"M": 2.74, "X": -0.74, "Y": 0.09, "H": -0.05}, "Y's_neighbours_Å": "H 1.34, H 1.34", "gap_at_Γ_eV": {"r²SCAN+rVV10": 3.27, "PBE0-D3(BJ)": 4.69}}, "top": {"distances_Å": {"M–X": 2.42, "M–Y": 3.92, "Y–H": 2.21, "X–H": 1.14}, "Bader_charges": {"M": 2.62, "X": -0.32, "Y": -0.5, "H": 0.1}, "gap_at_Γ_eV": {"r²SCAN+rVV10": 2.48, "PBE0-D3(BJ)": 3.92}}, "products": {"distances_Å": {"M–Y": 2.18}, "Bader_charges": {"M": 2.67, "Y": -0.63}, "Y's_neighbours_Å": "H 1.35, Si 2.18", "gap_at_Γ_eV": {"r²SCAN+rVV10": 3.23, "PBE0-D3(BJ)": 4.66}}, "atoms_about_M_at_the_top_Å": "Si(M) 0.00 0.00 0.00; C -0.40 -0.38 -1.78; C 1.73 -0.50 0.49; C -0.95 1.49 0.60; H 1.30 1.17 -1.05; H(H) -0.45 -1.66 1.22; H -2.10 -0.84 0.51; H 0.07 0.47 -2.28; H 1.59 -1.22 1.34; C(X) -1.51 -1.70 0.81; H 2.25 0.37 0.89; H -2.01 1.21 0.73; H 0.65 -2.65 -0.36; C 1.09 2.24 -1.22; H 0.69 -0.07 2.79; Si -0.81 2.58 -1.03; H -1.55 -2.47 0.04; H -2.97 -0.39 -0.98; H -1.98 -2.07 1.73; S(Y) 0.85 -2.89 2.52; H -0.26 -2.61 3.23; H 0.05 -4.56 0.67; H 3.03 -3.09 2.00; H 1.25 -1.61 4.83; H -0.39 -4.90 2.49; H 1.00 -3.29 4.83", "rates": {"25 °C": {"log10_prefactor_per_s": 13.2, "log10_rate_once_there_per_s": -14.7, "log10_rate_at_1_bar_per_s": -38.4, "its_range_over_the_methods": [-44.7, -35.4], "free_energy_of_reaction_eV": -0.77}, "400 °C": {"log10_prefactor_per_s": 13.2, "log10_rate_once_there_per_s": 0.8, "log10_rate_at_1_bar_per_s": -14.2, "its_range_over_the_methods": [-17.0, -12.9], "free_energy_of_reaction_eV": -0.7}, "900 °C": {"log10_prefactor_per_s": 13.2, "log10_rate_once_there_per_s": 6.1, "log10_rate_at_1_bar_per_s": -5.8, "its_range_over_the_methods": [-7.4, -5.1], "free_energy_of_reaction_eV": -0.61}}}}, {"cell": 5, "atoms_M_and_X": [27, 84], "chosen_for": "being typical", "outcome": "The path has 2 saddles.", "over_the_free_gas_and_the_bare_film_eV": {"before the top": {"r²SCAN+rVV10": 0.02, "r²SCAN": 0.36, "rev-vdW-DF2": 0.06, "PBE0-D3(BJ)": -0.13}, "top": {"r²SCAN+rVV10": 2.6, "r²SCAN": 2.97, "rev-vdW-DF2": 2.41, "PBE0-D3(BJ)": 2.63}, "products": {"r²SCAN+rVV10": -0.87, "r²SCAN": -0.82, "rev-vdW-DF2": -0.85, "PBE0-D3(BJ)": -0.91}}, "barrier_eV": {"r²SCAN+rVV10": 2.58, "r²SCAN": 2.61, "rev-vdW-DF2": 2.35, "PBE0-D3(BJ)": 2.77}, "r²SCAN+rVV10": {"zero-point_energies_to_add_eV": {"before the top": 0.07, "top": 0.1, "products": 0.07}, "top's_imaginary_wavenumber_with_the_rest_of_the_film_held_per_cm": 101, "each_step's_start,_saddle_and_end_over_the_path's_start,_at_the_search's_settings,_eV": [[0.0, 2.39, 2.0], [2.0, 2.6, 0.15]], "bare_film": {"M's_neighbours_Å": "C 1.86, C 1.86, C 1.90, C 1.92", "X's_neighbours_Å": "H 1.09, H 1.10, H 1.10, Si 1.86", "angles_at_X_from_M_degrees": [107, 113, 114], "distances_Å": {"M–X": 1.86}, "Bader_charges": {"M": 2.75, "X": -0.76}, "gap_at_Γ_eV": {"r²SCAN+rVV10": 2.84, "PBE0-D3(BJ)": 4.35}}, "before the top": {"distances_Å": {"M–X": 1.86, "M–Y": 4.78, "Y–H": 1.35, "X–H": 3.46}, "Bader_charges": {"M": 2.75, "X": -0.77, "Y": 0.06, "H": 0.01}, "Y's_neighbours_Å": "H 1.34, H 1.35", "gap_at_Γ_eV": {"r²SCAN+rVV10": 2.86, "PBE0-D3(BJ)": 4.36}}, "top": {"distances_Å": {"M–X": 3.13, "M–Y": 3.67, "Y–H": 2.58, "X–H": 1.09}, "Bader_charges": {"M": 2.34, "X": -0.06, "Y": -0.5, "H": 0.1}, "gap_at_Γ_eV": {"r²SCAN+rVV10": 0.68, "PBE0-D3(BJ)": 2.04}}, "products": {"distances_Å": {"M–Y": 2.13}, "Bader_charges": {"M": 2.69, "Y": -0.69}, "Y's_neighbours_Å": "H 1.35, Si 2.13", "gap_at_Γ_eV": {"r²SCAN+rVV10": 2.88, "PBE0-D3(BJ)": 4.38}}, "atoms_about_M_at_the_top_Å": "Si(M) 0.00 0.00 0.00; C 1.56 0.61 0.72; C 0.57 -1.44 -1.00; C -0.49 1.62 -0.77; H -1.32 -0.70 1.89; Si 1.43 1.86 -0.69; Si -0.29 1.05 -2.57; H -2.06 0.95 1.91; Si 2.20 -0.75 -1.87; C(X) -2.15 -0.08 2.27; H -0.24 0.67 3.14; H -2.32 -0.31 -2.44; H(H) -3.05 -0.52 1.86; H -1.70 -2.86 -1.49; S(Y) -3.47 -0.99 -0.64; H -3.53 1.31 -0.26; H -0.40 -1.99 3.37; H -2.12 -0.10 3.36; H -3.43 -2.26 -0.22; H -2.36 -2.68 2.50; H -2.42 2.86 2.77; H -4.84 -1.46 1.19; H -5.08 0.39 1.19; H -4.44 0.66 2.78; C -5.16 1.05 2.06; H -4.05 -0.70 4.41; H -5.30 -2.39 -2.11", "rates": {"25 °C": {"log10_prefactor_per_s": 11.8, "log10_rate_once_there_per_s": -31.8, "log10_rate_at_1_bar_per_s": -40.8, "its_range_over_the_methods": [-47.0, -37.6], "free_energy_of_reaction_eV": -0.75}, "400 °C": {"log10_prefactor_per_s": 12.2, "log10_rate_once_there_per_s": -7.1, "log10_rate_at_1_bar_per_s": -15.1, "its_range_over_the_methods": [-17.9, -13.7], "free_energy_of_reaction_eV": -0.69}, "900 °C": {"log10_prefactor_per_s": 12.4, "log10_rate_once_there_per_s": 1.3, "log10_rate_at_1_bar_per_s": -6.2, "its_range_over_the_methods": [-7.8, -5.4], "free_energy_of_reaction_eV": -0.6}}}}], "run_times": ["r²SCAN+rVV10 relaxation of the film alone, in VASP, 5 runs (144 atoms): 176 to 213 s each on 16 vCPUs (AMD EPYC, Intel Xeon).", "a search for the reaction's paths with the learned potential PET-MAD and D3(BJ), 5 runs (147 atoms): 1,058 to 2,372 s each on 8 vCPUs (AMD EPYC).", "r²SCAN+rVV10 search for the saddle and its two sides, in VASP, with the learned potential PET-MAD choosing the steps, 6 runs (147 atoms): 1,425 to 4,096 s each on 16 vCPUs (AMD EPYC).", "r²SCAN+rVV10 relaxation of the products, in VASP, with the learned potential PET-MAD choosing the steps, 12 runs (142 atoms): 149 to 487 s each on 16 vCPUs (AMD EPYC, Intel Xeon).", "single points in r²SCAN+rVV10, then rev-vdW-DF2, then r²SCAN, then PBE0-D3(BJ), in VASP, 25 runs (3 to 147 atoms): 166 to 1,978 s each on 16 vCPUs (AMD EPYC, Intel Xeon).", "r²SCAN+rVV10 vibrations of the reacting atoms, by finite differences, in VASP, 24 runs (142 to 147 atoms): 779 to 2,519 s each on 16 vCPUs (AMD EPYC, Intel Xeon).", "r²SCAN+rVV10 single points with no spin, opposed spins and as a triplet, in VASP, 12 runs (142 to 147 atoms): 392 to 1,048 s each on 16 vCPUs (AMD EPYC, Intel Xeon).", "r²SCAN+rVV10 relaxation of the film once the gas is taken out, in VASP, with the learned potential PET-MAD choosing the steps, 6 runs (144 atoms): 195 to 380 s each on 16 vCPUs (AMD EPYC, Intel Xeon).", "r²SCAN+rVV10 relaxation and vibrations of the free gas, in VASP, 2 runs (3 to 5 atoms): 383 to 632 s each on 16 vCPUs (AMD EPYC, Intel Xeon)."]}